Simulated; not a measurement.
{"formula": "SmCu3Fe4O12", "space_group": "Im-3", "property": "electronic permittivity and Born charges", "method": {"name": "HSE06 perturbation theory, with the ions held, on the structure from r²SCAN+U (U = 2.5 eV on Fe), in its magnetic order", "program": "our DFT code", "known_error": "In our tests of HSE06 on 15 magnetic insulators, beside four in which it gave no value or didn't finish, the electronic permittivity was typically 6% from the measured one, and no crystal's mean error was much over 10%, except in two compounds of Eu, whose values were 20 and 51% too high, but no tested crystal had 4f in the core."}, "notes": ["The indices and the reflectance, at normal incidence, hold well below the gap and above the vibrations, and the polarisability is by Clausius and Mossotti's relation.", "Tensors have x along a and y in the plane of a and b, and a Born tensor is that of the atom at its site's listed position, with a row for each direction of the field.", "The structure's stability wasn't tested in HSE06.", "The remaining notes are on the crystal's structure and ground state.", "The measured crystal that matches it was made under high pressure, and may be only metastable at normal pressure.", "Sm is calculated as trivalent, with its 4f electrons held in the core, so their moment and levels are left out. Its PAW file is pslibrary's, regenerated with an added f projector that was set by agreement with VASP.", "r²SCAN binds monovalent Cu in oxides too weakly against divalent Cu and the metal, by about 0.1 eV for each Cu atom in our test against measurement. So it makes Cu₂O unstable against CuO and Cu, though the real one is stable. Sm's empty 4f level may really lie below the conduction band, and narrow the gap.", "In our tests on oxides, the gap in r²SCAN with a U missed measured ones by 0.5 eV on average, and was about as often too wide as too narrow.", "r²SCAN+U can choose the wrong magnetic order, or give one to a crystal that really has none."], "caution": "Some of these results are doubtful; see the notes after them.", "structure": {"cell": {"a": 7.385}, "sites": [["Sm", "2a", 0, 0, 0], ["Cu", "6b", 0, 0.5, 0.5], ["Fe", "8c", 0.25, 0.25, 0.25], ["O", "24g", 0, 0.1656, 0.31]], "relaxed_in": "r²SCAN+U (U = 2.5 eV on Fe)", "starting_structure": "a measured one from the Crystallography Open Database"}, "values": {"electronic_permittivity": 7.69, "refractive_index": 2.77, "principal_refractive_indices": [2.773, 2.773, 2.773], "birefringence": 0.0, "reflectance_below_the_gap": 0.221, "electronic_polarisability_Å3_per_formula_unit": 33.2, "electronic_permittivity_tensor": [[7.69, 0, 0], [0, 7.69, 0], [0, 0, 7.69]], "born_charges_e": [{"site": "Sm", "mean": 4.35}, {"site": "Cu", "mean": 2.27, "tensor": [[3.63, 0, 0], [0, 1.38, 0], [0, 0, 1.8]]}, {"site": "Fe", "mean": 4.49, "tensor": [[4.49, -0.89, 0.33], [0.33, 4.49, -0.89], [-0.89, 0.33, 4.49]]}, {"site": "O", "mean": -2.43, "tensor": [[-3.07, 0, 0], [0, -1.78, 0.72], [0, 0.92, -2.43]]}]}, "ground_state": {"method": "r²SCAN+U", "program": "our DFT code", "energy_above_hull_meV_per_atom": 6, "magnetic_order_without_4f_moments": "antiferromagnetic"}, "notes_on_the_results": {"notes": ["Where the gap without exact exchange is narrow or closed, as it is here, HSE06's electronic permittivity can be far off."]}, "run_times": {"this_property": ["Our DFT code, HSE06 single point (40 atoms, 3×3×3 k-mesh, spin-polarised): 6.0 min on 16 vCPUs (AMD EPYC).", "Our DFT code, HSE06 DFPT permittivity and Born charges with their ground state (40 atoms, 3×3×3 k-mesh, spin-polarised): 42 min on 32 vCPUs (AMD EPYC).", "Together these used 24 vCPU-hours."]}}